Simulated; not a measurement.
{"formula": "Ca3Sb2", "space_group": "Pnma", "property": "large polarons", "method": {"name": "r²SCAN+rVV10, by Fröhlich's model and Feynman's solution of it, from the band masses, the Born charges and the vibrations at Γ, with the response to a field in r²SCAN", "program": "dft", "known_error": "In our tests on six simple semiconductors and halides, the electrons' coupling lay within 20% of the value that follows from measurements in five (listed by Devreese, arXiv:cond-mat/0004497) and was half of it in CuCl (whose measured phonon we took from memory), and holes, edges of d or f bands and compounds of Pb, Bi or Po weren't tested."}, "notes": ["Spin–orbit coupling is left out. Where an edge is made of the levels of Sb, other than s levels, it can change that carrier's mass severalfold, and the other values change with the mass.", "Masses are in electron masses, at the polar phonons' energy from each band edge, and α is the Fröhlich coupling. The model leaves out short-range forces, which can trap a carrier whatever its α.", "Here k is in the reciprocal vectors of the cell that is given.", "The remaining notes are on the crystal's structure and ground state.", "Without spin–orbit coupling, a narrow gap in r²SCAN+rVV10 of a compound of Sb, Te, Hg or Tl can be too wide as well as too narrow.", "With spin–orbit coupling a gap in r²SCAN+rVV10 is usually too narrow, so it needn't be nearer the real one than the gap without."], "caution": "Some of these results are doubtful; see the notes after them.", "values": {"electron_frohlich_coupling": 1.61, "electron_polaron_binding_meV": 38, "electron_polaron_mass_m_e": 1.9, "hole_frohlich_coupling": 1.78, "hole_polaron_binding_meV": 43, "hole_polaron_mass_m_e": 2.7, "mean_longitudinal_polar_phonon_meV": 23}, "structure": {"cell": {"a": 8.032, "b": 4.617, "c": 17.163}, "sites": [["Ca", "4c", 0.016, 0.25, 0.1078], ["Ca", "4c", 0.1412, 0.25, 0.7192], ["Ca", "4c", 0.3643, 0.25, 0.9371], ["Sb", "4c", 0.1516, 0.25, 0.3011], ["Sb", "4c", 0.2673, 0.25, 0.5458]], "relaxed_in": "r²SCAN+rVV10", "starting_structure": "a guess, made by putting other elements into another crystal's structure, and relaxing or resizing it with learned potentials"}, "ground_state": {"method": "r²SCAN+rVV10", "program": "dft", "energy_above_hull_meV_per_atom": 3, "magnetic_order": "none"}, "notes_on_the_results": {"notes": ["ε∞ is 8.93 and ε₀ is 16.5, and 1/ε∞ − 1/ε₀, as a mean over directions, is 0.0511. The longitudinal polar modes that screen most lie between 16 and 27 meV.", "Electrons, at the zone-boundary point k = (0, 0.5, 0): the conductivity mass is 1.3, and α uses ⟨√m⟩² = 1.6, over 2 bands. Summed over the polar modes, α is 1.61, and with a mean phonon of 23 meV the length √(ħ/2mω) is 10.1 Å. The polaron is bound by 37.9 meV, and its mass is 1.9. With the band's anisotropy, the coupling adds to the polaron's mass, to first order, as α = 2.12 would in a round band. The bands' mixing, which is left out, would make the polaron heavier. By direction and band, the masses run from about 0.54 to 22 or more, so one mass stands for them only roughly.", "Holes, at Γ: the conductivity mass is 1.7, and α uses ⟨√m⟩² = 2.1, over 2 bands. Summed over the polar modes, α is 1.78, and with a mean phonon of 24 meV the length √(ħ/2mω) is 8.7 Å. The polaron is bound by 43.4 meV, and its mass is 2.7. With the band's anisotropy, the coupling adds to the polaron's mass, to first order, as α = 2.47 would in a round band. The bands' mixing, which is left out, would make the polaron heavier. By direction and band, the masses run from about 0.19 to 6.3 or more, so one mass stands for them only roughly. The band is no ellipsoid, and by a rough estimate its warping could change the polaron's mass by a tenth to a fifth.", "Each band within 0.12 eV of an edge is calculated out to 0.4 Å⁻¹ from it, and interpolated smoothly between the calculated directions. The conductivity mass is from the carriers' mean squared speed in those bands, by Boltzmann's weights. Their kT is set to two fifths of the phonons' energy, so that a parabolic band's current would be carried at that energy.", "For the coupling and the range of masses, a band is taken as a parabola in each direction, which understates α and the polaron's mass where it flattens further out. Where it doesn't reach the phonons' energy, the parabola is fitted where it comes nearest to that, and is rough. In the coupling, a split-off band counts by its Boltzmann factor at 300 K, or is left out if it's over 0.04 eV away and flat in some direction. A polaron's mass is the conductivity mass times the factor that Feynman's whole solution gives for the ellipsoid that best fits its band.", "With so narrow a calculated gap, ε∞ and a light band's mass can be far off, and the polarons' values with them."]}, "run_times": {"this_property": ["r²SCAN+rVV10 finite-difference Γ-point phonons with their ground state (20 atoms, 48 k-points): 6.3 min on 16 vCPUs (Intel Xeon).", "r²SCAN DFPT permittivity and Born charges with their ground state (20 atoms, 48 k-points, 135-point k-mesh for the density and further k-points of its own for the field's response): 7.3 min on 16 vCPUs (Intel Xeon).", "r²SCAN+rVV10 single point with band energies, 2 runs (20 atoms, 18 k-points, bands at 56 k-points): 16 to 25 s each on 16 vCPUs.", "r²SCAN+rVV10 single point with band energies (20 atoms, 18 k-points, bands at 169 k-points): 61 s on 16 vCPUs (Intel Xeon).", "Together these used 4.1 vCPU-hours."]}}